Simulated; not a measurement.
{"formula": "CsLi2BaCl5", "space_group": "P4/mmm", "property": "refractive index and optical absorption", "method": {"name": "r²SCAN+rVV10 by independent particles, moved to HSE06's gap, without excitons, local fields, phonons or spin–orbit coupling", "program": "dft", "known_error": "In our tests on 54 crystals with direct gaps over 1.2 eV, it missed the refractive index measured below the gap by 3% on average, while Abbe numbers were about a quarter too high, and absorption near the edge was often only half the measured."}, "notes": ["The onsets rest on HSE06's gap, which is too narrow in such halides, and leave out excitons, which lower a real edge and so take back part of that error. In our tests on five, that gap lay from 1.5 eV under the measured edge of absorption to 0.3 above it.", "The remaining notes are on the crystal's structure and ground state.", "The gap of a halide in r²SCAN+rVV10 is typically 25 to 35% too narrow, by our tests."], "structure": {"cell": {"a": 4.99, "c": 9.505}, "sites": [["Cs", "1a", 0, 0, 0], ["Li", "2h", 0.5, 0.5, 0.242], ["Ba", "1b", 0, 0, 0.5], ["Cl", "1c", 0.5, 0.5, 0], ["Cl", "4i", 0, 0.5, 0.3009]], "relaxed_in": "r²SCAN+rVV10", "starting_structure": "a calculated one from the Alexandria database"}, "values": {"refractive_index_at_long_wavelengths": 1.68, "electronic_permittivity": 2.82, "refractive_index_at_589_nm": 1.7, "birefringence_at_long_wavelengths": 0.004, "birefringence_at_589_nm": 0.004, "abbe_number": 51, "onset_of_direct_absorption_at_1_per_μm_eV": 6.5, "onset_above_band_gap_eV": 0.15, "onset_of_direct_absorption_at_10_per_μm_eV": 7.49, "direct_absorption_at_589_nm_per_μm": 0, "efficiency_of_an_ideal_solar_cell_0.5_μm_thick_by_direct_absorption_percent": 0.0}, "ground_state": {"method": "r²SCAN+rVV10", "program": "dft", "energy_above_hull_meV_per_atom": 4, "magnetic_order": "none"}, "notes_on_the_results": {"notes": ["Every transition is moved up by 0.96 eV, which makes the least direct gap 6.40 eV, as in HSE06. The band gap in HSE06 is 6.35 eV, and without phonons nothing is absorbed between the two.", "The transition across r²SCAN+rVV10's least direct gap, at M, is forbidden or nearly so: its Kane energy 2|p|²/m is under 0.01 eV. The first transition at that point whose mean Kane energy is 1 eV or more lies 0.96 eV higher.", "Some polarisation reaches 1 per μm at 6.48 eV, and at 6.66 eV all of them do, a spread of 0.18 eV. By axis, it is first reached at 6.48 eV across c and 6.66 eV along c.", "Up to 13 eV, the mean ε₂, smoothed by 0.1 eV, has peaks of 4.6 at 9.4 eV and 3.7 at 11.6 eV."]}, "run_times": {"this_property": ["HSE06 single point with band energies (9 atoms, 32 k-points, bands at 1 k-point): 19 s on 16 vCPUs (Intel Xeon).", "r²SCAN+rVV10 single point with independent-particle optics (9 atoms, 64 k-points, 79 bands, k·p interpolation between the k-points): 47 s on 4 vCPUs (Intel Xeon).", "r²SCAN+rVV10 single point with independent-particle optics (9 atoms, 64 k-points, 1 k-point for the optics, 30 empty bands): 25 s on 4 vCPUs (Intel Xeon).", "Together these used 9.9 vCPU-minutes."]}}